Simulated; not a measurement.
{"formula": "DyMgSn", "space_group": "I4/mmm", "property": "Raman spectrum", "method": {"name": "harmonic modes at Γ, from force constants by perturbation theory in r²SCAN", "program": "Our DFT code, with our own scripts for the modes and their symmetries", "known_error": "In our tests on 8 metals, half of 23 measured Raman lines were met within 2.1%, but three were 13 to 15% off."}, "notes": ["The lines' areas aren't calculated.", "The k-points can move a metal's low modes far: in our tests a denser mesh raised one by half in one metal, and made a large imaginary one real in another.", "Our tests of these vibrations against measurement had no crystal with a partly filled 4f shell in the core.", "The values leave out spin–orbit coupling.", "The remaining notes are on the crystal's structure and ground state.", "Dy is calculated as trivalent, with its 4f electrons held in the core, so their moment and levels are left out. Its PAW file is pslibrary's, regenerated with an added f projector that was set by agreement with VASP.", "The ground state's values with spin–orbit coupling are our DFT code's without it, plus the changes that VASP finds in r²SCAN, since our DFT code can't add it with our PAW files that hold 4f electrons in the core."], "caution": "Some of these results are doubtful; see the notes after them.", "values": {"lines_allowed_by_symmetry": 4, "strongest_line_cm-1": null, "strongest_line_percent_of_area": null, "strongest_line_efficiency_1e-9_per_cm_per_sr": null, "total_efficiency_1e-9_per_cm_per_sr": null, "lines": [{"frequency_cm-1": 65, "symmetry": "Eg", "kinetic_energy_and_motion": "Dy 59%, Sn 41%"}, {"frequency_cm-1": 88, "symmetry": "A1g", "kinetic_energy_and_motion": "Dy 83%, Sn 17%"}, {"frequency_cm-1": 128, "symmetry": "A1g", "kinetic_energy_and_motion": "Sn 83%, Dy 17%"}, {"frequency_cm-1": 140, "symmetry": "Eg", "kinetic_energy_and_motion": "Sn 59%, Dy 41%"}], "optical_modes_by_where_symmetry_allows_them": {"Raman": "2A1g + 2Eg", "infrared": "2A2u + 3Eu", "neither Raman nor infrared": "B2u"}}, "structure": {"cell": {"a": 4.382, "c": 15.848}, "sites": [["Dy", "4e", 0, 0, 0.1662], ["Mg", "4c", 0, 0.5, 0], ["Sn", "4e", 0, 0, 0.3637]], "relaxed_in": "r²SCAN", "starting_structure": "a calculated one from the Materials Project"}, "ground_state": {"method": "r²SCAN", "program": "our DFT code", "energy_above_hull_meV_per_atom": 0, "magnetic_order_without_4f_moments": "none"}, "notes_on_the_results": {"notes": ["In r²SCAN the crystal has no gap, so any laser would be in resonance.", "A separate calculation of its harmonic spectrum, by frozen waves, found no imaginary mode at its own wavevectors.", "The remaining notes are on the crystal's structure and ground state.", "Learned potentials relaxed some other structures of this formula and put them higher, and DFT didn't calculate them, so one may still be lower."]}, "run_times": {"this_property": ["Our DFT code, r²SCAN DFPT Γ-point phonons with their ground state (6 atoms, 576 k-points): 8.2 min on 16 vCPUs (Intel Xeon)."]}}